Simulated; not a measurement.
{"formula": "YAlO3", "space_group": "P6_3/mmc", "property": "relaxed structure and ground state", "method": {"name": "vdW-DF-cx", "program": "VASP 6.6.1", "in_general": "The crystal is relaxed with density functional theory in VASP, a plane-wave PAW code, using vdW-DF-cx, a nonlocal van der Waals functional, with spin. DFT starts from a learned potential's guess (PET-MAD or PET-OMat) where that lies near the starting structure, and from the starting structure too where the guess goes far. A few collinear magnetic orders are tried wherever a moment survives, and the relaxation keeps the starting symmetry unless such an order lowers it. All this is at 0 K, for perfectly ordered crystals, without zero-point energy, spin–orbit coupling or a Hubbard U. VASP gives the energies, forces and stresses, and our own optimiser moves the atoms and the cell, with the stress corrected for the finite cutoff.", "caveats": ["This hexagonal YAlO₃ follows an early report. A later study finds that compound to hold carbonate."]}, "values": {"volume_Å3_per_atom": 11.76, "density_g_per_cm3": 4.63, "formation_energy_eV_per_atom": -3.392, "band_gap_eV": 3.69, "least_direct_gap_eV": 4.02, "magnetic_order": "none"}, "structure": {"cell": {"a": 3.45, "c": 11.412}, "sites": [["Y", "2a", 0, 0, 0], ["Al", "2c", "1/3", "2/3", 0.25], ["O", "2b", 0, 0, 0.25], ["O", "4f", "1/3", "2/3", 0.091]], "relaxed_in": "vdW-DF-cx", "starting_structure": "a calculated one from the Materials Project", "before_relaxation": {"space_group": "P6_3/mmc", "cell": {"a": 3.489, "c": 11.484}, "sites": [["Y", "2a", 0, 0, 0], ["Al", "2c", "1/3", "2/3", 0.25], ["O", "2b", 0, 0, 0.25], ["O", "4f", "1/3", "2/3", 0.0917]]}}, "notes_on_the_results": {"notes": ["Relaxed YAlO₃: space group P6_3/mmc, 10 atoms in the primitive cell, 11.76 Å³ per atom, 4.63 g/cm³", "Neighbours: Y has 8 O (6 at 2.25 and 2 at 2.85 Å). Al has 5 O (2 at 1.81 and 3 at 1.99 Å) [AlO₅ trigonal bipyramid]. O1 has 3 Al at 1.99 Å and 2 Y at 2.85 Å. O2 has 1 Al at 1.81 Å and 3 Y at 2.25 Å. The shortest Y–Y distance is 3.45 Å, Al–Al 3.45 Å and Y–Al 3.48 Å.", "Formation energy: −3.392 eV per atom, from hcp Y (space group P6_3/mmc), fcc Al (space group Fm-3m) and O₂ molecules.", "Magnetism: no moments survive from a start with parallel spins.", "Band gap (vdW-DF-cx): 3.69 eV, indirect, from K to Γ. The least direct gap is 4.02 eV, at Γ."]}, "run_times": {"this_calculation": ["The learned potential PET-MAD, first guess at the structure, which DFT may not use (10 atoms): 9 s on 4 vCPUs (Intel Xeon).", "VASP, vdW-DF-cx single point, 2 runs (10 atoms): 36 s (243 k-points) and 37 s (54 k-points, spin-polarised, light settings) on 16 vCPUs (AMD EPYC).", "The learned potential PET-OMat, finite-difference Hessian to precondition DFT's relaxation (10 atoms): 8 s on 4 vCPUs (Intel Xeon).", "VASP, vdW-DF-cx relaxation (10 atoms, 54 k-points, 3 steps): 58 s on 16 vCPUs (Intel Xeon).", "VASP, vdW-DF-cx single point with band energies (10 atoms, 98 k-points, bands at 64 k-points): 52 s on 16 vCPUs (Intel Xeon).", "Together these used 50 vCPU-minutes."]}}